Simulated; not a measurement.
{"series": "on α-cristobalite SiO₂(101) with 4.9 single silanols per nm²: first Hf(OMe)₄ monomer binds at O–H and loses OMe as MeOH; and in this step HY replaces the grafted group's OMe with Y, releasing MeOH", "what_changes": "the molecule HY", "about": "These values are gathered from the members' own records, and the series may have further members that aren't given here. A pair of members is compared in the methods that have both. The methods disagree on it if two put it in opposite orders, each by more than any stated margin, and it's otherwise too close to tell if one is within that margin. Signs are counted likewise. A percentage is null where the mean size is within the margin. Agreement between methods doesn't show that they're right.", "quantities": [{"quantity": "the barrier from the lowest earlier minimum on the surface to the saddle, in eV", "methods_and_checks": ["Plane-wave PAW DFT on slabs in the DFT code, with no zero-point terms. A learned potential proposed the structures, r²SCAN+rVV10 converged them, and any other method is a single point on those. This sort of step missed our check against measurements. Against 4 measured apparent activation energies, of silanes with silica's OH and of water with Al–CH₃, with zero-point terms added, r²SCAN+rVV10 was off by 0.27 eV on average (31% of their mean size), and too low in 2. On the same structures the error was 0.26 eV (30%) in HSE06-D3(BJ), 0.28 eV (33%) in rev-vdW-DF2, 0.48 eV (56%) in RPBE. Of 5 differences over 0.3 eV between those cases, r²SCAN+rVV10 had the right sign in 3, and was off by 0.45 eV (55%) on average. One reference was measured in supercritical CO₂, and one is our slope through two measured rates. No barrier of a metal precursor, or on a nitride, was checked. As a rough test of energies, one molecule's ligand exchanges in r²SCAN+rVV10 released this share of a whole cycle's measured heat, which includes the film's condensation: 72% for Al₂O₃. RPBE has no dispersion term, so can put a state that dispersion binds, as it does a large adsorbed molecule, far too high. The methods' agreement is therefore also counted without it."], "members": [{"member": "H₂O", "r²SCAN+rVV10": 0.34, "HSE06-D3(BJ)": 0.35, "rev-vdW-DF2": 0.32, "RPBE": 0.39, "ωB97M-V": 0.41}, {"member": "H₂S", "r²SCAN+rVV10": 0.21, "HSE06-D3(BJ)": 0.22, "rev-vdW-DF2": 0.19, "RPBE": 0.17, "ωB97M-V": 0.36}], "agreement": {"margin": 0.03, "all methods but RPBE": {"on_each_member's_sign": {"agree": 2, "disagree": 0}, "on_each_pair's_order": {"agree": 1, "disagree": 0}}, "all methods": {"on_each_member's_sign": {"agree": 2, "disagree": 0}, "on_each_pair's_order": {"agree": 1, "disagree": 0}}, "HSE06-D3(BJ) against r²SCAN+rVV10": {"on_each_member's_sign": {"agree": 2, "disagree": 0}, "on_each_pair's_order": {"agree": 1, "disagree": 0}, "mean_difference": 0.01, "mean_absolute_difference_as_percent_of_the_mean_size": 3.6, "mean_absolute_difference_in_changes_between_members_as_percent_of_their_mean_size": 0.0}, "rev-vdW-DF2 against r²SCAN+rVV10": {"on_each_member's_sign": {"agree": 2, "disagree": 0}, "on_each_pair's_order": {"agree": 1, "disagree": 0}, "mean_difference": -0.02, "mean_absolute_difference_as_percent_of_the_mean_size": 7.3, "mean_absolute_difference_in_changes_between_members_as_percent_of_their_mean_size": 0.0}, "ωB97M-V against r²SCAN+rVV10": {"on_each_member's_sign": {"agree": 2, "disagree": 0}, "on_each_pair's_order": {"agree": 1, "disagree": 0}, "mean_difference": 0.11, "mean_absolute_difference_as_percent_of_the_mean_size": 40.0, "mean_absolute_difference_in_changes_between_members_as_percent_of_their_mean_size": 61.5}, "RPBE against r²SCAN+rVV10": {"on_each_member's_sign": {"agree": 2, "disagree": 0}, "on_each_pair's_order": {"agree": 1, "disagree": 0}, "mean_difference": 0.005, "mean_absolute_difference_as_percent_of_the_mean_size": 16.4, "mean_absolute_difference_in_changes_between_members_as_percent_of_their_mean_size": 69.2}}}, {"quantity": "the largest rise on the whole way from the reactants to the products, any desorption included, in eV", "methods_and_checks": ["Plane-wave PAW DFT on slabs in the DFT code, with no zero-point terms. A learned potential proposed the structures, r²SCAN+rVV10 converged them, and any other method is a single point on those. This sort of step missed our check against measurements. Against 4 measured apparent activation energies, of silanes with silica's OH and of water with Al–CH₃, with zero-point terms added, r²SCAN+rVV10 was off by 0.27 eV on average (31% of their mean size), and too low in 2. On the same structures the error was 0.26 eV (30%) in HSE06-D3(BJ), 0.28 eV (33%) in rev-vdW-DF2, 0.48 eV (56%) in RPBE. Of 5 differences over 0.3 eV between those cases, r²SCAN+rVV10 had the right sign in 3, and was off by 0.45 eV (55%) on average. One reference was measured in supercritical CO₂, and one is our slope through two measured rates. No barrier of a metal precursor, or on a nitride, was checked. As a rough test of energies, one molecule's ligand exchanges in r²SCAN+rVV10 released this share of a whole cycle's measured heat, which includes the film's condensation: 72% for Al₂O₃. RPBE has no dispersion term, so can put a state that dispersion binds, as it does a large adsorbed molecule, far too high. The methods' agreement is therefore also counted without it."], "members": [{"member": "H₂O", "r²SCAN+rVV10": 0.96, "HSE06-D3(BJ)": 0.83, "rev-vdW-DF2": 0.85, "RPBE": 0.39, "ωB97M-V": 0.92}, {"member": "H₂S", "r²SCAN+rVV10": 0.89, "HSE06-D3(BJ)": 0.79, "rev-vdW-DF2": 0.79, "RPBE": 0.33, "ωB97M-V": 0.88}], "agreement": {"margin": 0.03, "all methods but RPBE": {"on_each_member's_sign": {"agree": 2, "disagree": 0}, "on_each_pair's_order": {"agree": 1, "disagree": 0}}, "all methods": {"on_each_member's_sign": {"agree": 2, "disagree": 0}, "on_each_pair's_order": {"agree": 1, "disagree": 0}}, "HSE06-D3(BJ) against r²SCAN+rVV10": {"on_each_member's_sign": {"agree": 2, "disagree": 0}, "on_each_pair's_order": {"agree": 1, "disagree": 0}, "mean_difference": -0.115, "mean_absolute_difference_as_percent_of_the_mean_size": 12.4, "mean_absolute_difference_in_changes_between_members_as_percent_of_their_mean_size": 42.9}, "rev-vdW-DF2 against r²SCAN+rVV10": {"on_each_member's_sign": {"agree": 2, "disagree": 0}, "on_each_pair's_order": {"agree": 1, "disagree": 0}, "mean_difference": -0.105, "mean_absolute_difference_as_percent_of_the_mean_size": 11.4, "mean_absolute_difference_in_changes_between_members_as_percent_of_their_mean_size": 14.3}, "ωB97M-V against r²SCAN+rVV10": {"on_each_member's_sign": {"agree": 2, "disagree": 0}, "on_each_pair's_order": {"agree": 1, "disagree": 0}, "mean_difference": -0.025, "mean_absolute_difference_as_percent_of_the_mean_size": 2.7, "mean_absolute_difference_in_changes_between_members_as_percent_of_their_mean_size": 42.9}, "RPBE against r²SCAN+rVV10": {"on_each_member's_sign": {"agree": 2, "disagree": 0}, "on_each_pair's_order": {"agree": 1, "disagree": 0}, "mean_difference": -0.565, "mean_absolute_difference_as_percent_of_the_mean_size": 61.1, "mean_absolute_difference_in_changes_between_members_as_percent_of_their_mean_size": 14.3}}}, {"quantity": "the saddle's energy from the gas, in eV", "methods_and_checks": ["Plane-wave PAW DFT on slabs in the DFT code, with no zero-point terms. A learned potential proposed the structures, r²SCAN+rVV10 converged them, and any other method is a single point on those. This sort of step missed our check against measurements. Against 4 measured apparent activation energies, of silanes with silica's OH and of water with Al–CH₃, with zero-point terms added, r²SCAN+rVV10 was off by 0.27 eV on average (31% of their mean size), and too low in 2. On the same structures the error was 0.26 eV (30%) in HSE06-D3(BJ), 0.28 eV (33%) in rev-vdW-DF2, 0.48 eV (56%) in RPBE. Of 5 differences over 0.3 eV between those cases, r²SCAN+rVV10 had the right sign in 3, and was off by 0.45 eV (55%) on average. One reference was measured in supercritical CO₂, and one is our slope through two measured rates. No barrier of a metal precursor, or on a nitride, was checked. As a rough test of energies, one molecule's ligand exchanges in r²SCAN+rVV10 released this share of a whole cycle's measured heat, which includes the film's condensation: 72% for Al₂O₃. RPBE has no dispersion term, so can put a state that dispersion binds, as it does a large adsorbed molecule, far too high. The methods' agreement is therefore also counted without it."], "members": [{"member": "H₂O", "r²SCAN+rVV10": -0.59, "HSE06-D3(BJ)": -0.46, "rev-vdW-DF2": -0.5, "RPBE": 0.03, "ωB97M-V": -0.48}, {"member": "H₂S", "r²SCAN+rVV10": -0.27, "HSE06-D3(BJ)": -0.19, "rev-vdW-DF2": -0.2, "RPBE": 0.33, "ωB97M-V": -0.09}], "agreement": {"margin": 0.03, "all methods but RPBE": {"on_each_member's_sign": {"agree": 2, "disagree": 0}, "on_each_pair's_order": {"agree": 1, "disagree": 0}}, "all methods": {"on_each_member's_sign": {"agree": 0, "disagree": 1, "too_close_to_tell": 1}, "on_each_pair's_order": {"agree": 1, "disagree": 0}}, "HSE06-D3(BJ) against r²SCAN+rVV10": {"on_each_member's_sign": {"agree": 2, "disagree": 0}, "on_each_pair's_order": {"agree": 1, "disagree": 0}, "mean_difference": 0.105, "mean_absolute_difference_as_percent_of_the_mean_size": 24.4, "mean_absolute_difference_in_changes_between_members_as_percent_of_their_mean_size": 15.6}, "rev-vdW-DF2 against r²SCAN+rVV10": {"on_each_member's_sign": {"agree": 2, "disagree": 0}, "on_each_pair's_order": {"agree": 1, "disagree": 0}, "mean_difference": 0.08, "mean_absolute_difference_as_percent_of_the_mean_size": 18.6, "mean_absolute_difference_in_changes_between_members_as_percent_of_their_mean_size": 6.2}, "ωB97M-V against r²SCAN+rVV10": {"on_each_member's_sign": {"agree": 2, "disagree": 0}, "on_each_pair's_order": {"agree": 1, "disagree": 0}, "mean_difference": 0.145, "mean_absolute_difference_as_percent_of_the_mean_size": 33.7, "mean_absolute_difference_in_changes_between_members_as_percent_of_their_mean_size": 21.9}, "RPBE against r²SCAN+rVV10": {"on_each_member's_sign": {"agree": 0, "disagree": 1, "too_close_to_tell": 1}, "on_each_pair's_order": {"agree": 1, "disagree": 0}, "mean_difference": 0.61, "mean_absolute_difference_as_percent_of_the_mean_size": 141.9, "mean_absolute_difference_in_changes_between_members_as_percent_of_their_mean_size": 6.2}}}, {"quantity": "the adsorption energy, in eV", "methods_and_checks": ["Plane-wave PAW DFT on slabs in the DFT code, with no zero-point terms. A learned potential proposed the structures, r²SCAN+rVV10 converged them, and any other method is a single point on those. This sort of step missed our check against measurements. Against 4 measured apparent activation energies, of silanes with silica's OH and of water with Al–CH₃, with zero-point terms added, r²SCAN+rVV10 was off by 0.27 eV on average (31% of their mean size), and too low in 2. On the same structures the error was 0.26 eV (30%) in HSE06-D3(BJ), 0.28 eV (33%) in rev-vdW-DF2, 0.48 eV (56%) in RPBE. Of 5 differences over 0.3 eV between those cases, r²SCAN+rVV10 had the right sign in 3, and was off by 0.45 eV (55%) on average. One reference was measured in supercritical CO₂, and one is our slope through two measured rates. No barrier of a metal precursor, or on a nitride, was checked. As a rough test of energies, one molecule's ligand exchanges in r²SCAN+rVV10 released this share of a whole cycle's measured heat, which includes the film's condensation: 72% for Al₂O₃. RPBE has no dispersion term, so can put a state that dispersion binds, as it does a large adsorbed molecule, far too high. The methods' agreement is therefore also counted without it."], "members": [{"member": "H₂O", "r²SCAN+rVV10": -0.93, "HSE06-D3(BJ)": -0.81, "rev-vdW-DF2": -0.82, "RPBE": -0.36, "ωB97M-V": -0.89}, {"member": "H₂S", "r²SCAN+rVV10": -0.48, "HSE06-D3(BJ)": -0.41, "rev-vdW-DF2": -0.39, "RPBE": 0.16, "ωB97M-V": -0.45}], "agreement": {"margin": 0.03, "all methods but RPBE": {"on_each_member's_sign": {"agree": 2, "disagree": 0}, "on_each_pair's_order": {"agree": 1, "disagree": 0}}, "all methods": {"on_each_member's_sign": {"agree": 1, "disagree": 1}, "on_each_pair's_order": {"agree": 1, "disagree": 0}}, "HSE06-D3(BJ) against r²SCAN+rVV10": {"on_each_member's_sign": {"agree": 2, "disagree": 0}, "on_each_pair's_order": {"agree": 1, "disagree": 0}, "mean_difference": 0.095, "mean_absolute_difference_as_percent_of_the_mean_size": 13.5, "mean_absolute_difference_in_changes_between_members_as_percent_of_their_mean_size": 11.1}, "rev-vdW-DF2 against r²SCAN+rVV10": {"on_each_member's_sign": {"agree": 2, "disagree": 0}, "on_each_pair's_order": {"agree": 1, "disagree": 0}, "mean_difference": 0.1, "mean_absolute_difference_as_percent_of_the_mean_size": 14.2, "mean_absolute_difference_in_changes_between_members_as_percent_of_their_mean_size": 4.4}, "ωB97M-V against r²SCAN+rVV10": {"on_each_member's_sign": {"agree": 2, "disagree": 0}, "on_each_pair's_order": {"agree": 1, "disagree": 0}, "mean_difference": 0.035, "mean_absolute_difference_as_percent_of_the_mean_size": 5.0, "mean_absolute_difference_in_changes_between_members_as_percent_of_their_mean_size": 2.2}, "RPBE against r²SCAN+rVV10": {"on_each_member's_sign": {"agree": 1, "disagree": 1}, "on_each_pair's_order": {"agree": 1, "disagree": 0}, "mean_difference": 0.605, "mean_absolute_difference_as_percent_of_the_mean_size": 85.8, "mean_absolute_difference_in_changes_between_members_as_percent_of_their_mean_size": 15.6}}}, {"quantity": "the reaction energy, in eV", "methods_and_checks": ["Plane-wave PAW DFT on slabs in the DFT code, with no zero-point terms. A learned potential proposed the structures, r²SCAN+rVV10 converged them, and any other method is a single point on those. This sort of step missed our check against measurements. Against 4 measured apparent activation energies, of silanes with silica's OH and of water with Al–CH₃, with zero-point terms added, r²SCAN+rVV10 was off by 0.27 eV on average (31% of their mean size), and too low in 2. On the same structures the error was 0.26 eV (30%) in HSE06-D3(BJ), 0.28 eV (33%) in rev-vdW-DF2, 0.48 eV (56%) in RPBE. Of 5 differences over 0.3 eV between those cases, r²SCAN+rVV10 had the right sign in 3, and was off by 0.45 eV (55%) on average. One reference was measured in supercritical CO₂, and one is our slope through two measured rates. No barrier of a metal precursor, or on a nitride, was checked. As a rough test of energies, one molecule's ligand exchanges in r²SCAN+rVV10 released this share of a whole cycle's measured heat, which includes the film's condensation: 72% for Al₂O₃. RPBE has no dispersion term, so can put a state that dispersion binds, as it does a large adsorbed molecule, far too high. The methods' agreement is therefore also counted without it."], "members": [{"member": "H₂O", "r²SCAN+rVV10": 0.03, "HSE06-D3(BJ)": 0.02, "rev-vdW-DF2": 0.03, "RPBE": -0.08, "ωB97M-V": 0.03}, {"member": "H₂S", "r²SCAN+rVV10": 0.3, "HSE06-D3(BJ)": 0.19, "rev-vdW-DF2": 0.31, "RPBE": 0.2, "ωB97M-V": 0.29}], "agreement": {"margin": 0.03, "all methods but RPBE": {"on_each_member's_sign": {"agree": 1, "disagree": 0, "too_close_to_tell": 1}, "on_each_pair's_order": {"agree": 1, "disagree": 0}}, "all methods": {"on_each_member's_sign": {"agree": 1, "disagree": 0, "too_close_to_tell": 1}, "on_each_pair's_order": {"agree": 1, "disagree": 0}}, "HSE06-D3(BJ) against r²SCAN+rVV10": {"on_each_member's_sign": {"agree": 1, "disagree": 0, "too_close_to_tell": 1}, "on_each_pair's_order": {"agree": 1, "disagree": 0}, "mean_difference": -0.06, "mean_absolute_difference_as_percent_of_the_mean_size": 36.4, "mean_absolute_difference_in_changes_between_members_as_percent_of_their_mean_size": 37.0}, "rev-vdW-DF2 against r²SCAN+rVV10": {"on_each_member's_sign": {"agree": 1, "disagree": 0, "too_close_to_tell": 1}, "on_each_pair's_order": {"agree": 1, "disagree": 0}, "mean_difference": 0.005, "mean_absolute_difference_as_percent_of_the_mean_size": 3.0, "mean_absolute_difference_in_changes_between_members_as_percent_of_their_mean_size": 3.7}, "ωB97M-V against r²SCAN+rVV10": {"on_each_member's_sign": {"agree": 1, "disagree": 0, "too_close_to_tell": 1}, "on_each_pair's_order": {"agree": 1, "disagree": 0}, "mean_difference": -0.005, "mean_absolute_difference_as_percent_of_the_mean_size": 3.0, "mean_absolute_difference_in_changes_between_members_as_percent_of_their_mean_size": 3.7}, "RPBE against r²SCAN+rVV10": {"on_each_member's_sign": {"agree": 1, "disagree": 0, "too_close_to_tell": 1}, "on_each_pair's_order": {"agree": 1, "disagree": 0}, "mean_difference": -0.105, "mean_absolute_difference_as_percent_of_the_mean_size": 63.6, "mean_absolute_difference_in_changes_between_members_as_percent_of_their_mean_size": 3.7}}}]}